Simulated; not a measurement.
{"formula": "PbV(PO4)2", "space_group": "C2/m", "property": "band gap", "method": {"name": "HSE06, without phonons or spin–orbit coupling, but for the values that name the coupling", "program": "dft", "known_error": "In our tests on seven magnetic oxides of Ti or V, HSE06's gap was 0.9 to 2.2 eV wider than the measured one."}, "notes": ["Whether the gap is direct is judged in the zone of the magnetic cell, which is twice as large as the crystal's primitive cell and folds its bands.", "Excitations within a partly filled d shell can absorb light far below this gap.", "That is with the moments along c, and is only an estimate, since a magnet's band edges may be other states in the two methods.", "The remaining notes are on the crystal's structure and ground state.", "r²SCAN+U can choose the wrong magnetic order, or give one to a crystal that really has none.", "A U can give moments to a compound with one d electron that really has none, as it does the metal SrVO₃, and VO₂, whose ions really pair."], "values": {"band_gap_eV": 2.98, "gap_type": "indirect", "least_direct_gap_eV": 3.02, "band_gap_with_spin_orbit_eV": 2.98, "sizes_of_the_largest_moments_within_atomic_spheres_μB": {"V": 0.79}}, "structure": {"cell": {"a": 8.01, "b": 5.207, "c": 7.432, "beta": 94.33}, "sites": [["Pb", "2a", 0, 0, 0], ["V", "2c", 0, 0, 0.5], ["P", "4i", 0.3671, 0, 0.7145], ["O", "4i", 0.2257, 0, 0.5601], ["O", "4i", 0.3061, 0, 0.9017], ["O", "8j", 0.0265, 0.2564, 0.3102]], "relaxed_in": "r²SCAN+U (U = 1 eV on V)", "starting_structure": "a calculated one from the Open Quantum Materials Database"}, "ground_state": {"method": "r²SCAN+U", "program": "dft", "energy_above_hull_meV_per_atom": 0, "band_gap_eV": 1.44, "band_gap_with_spin_orbit_eV": 1.44, "magnetic_order": "antiferromagnetic"}, "notes_on_the_results": {"notes": ["Spin–orbit coupling doesn't change the gap in r²SCAN+U on this structure, and so is taken not to change HSE06's."]}, "run_times": {"this_property": ["HSE06 single point with band energies (24 atoms, 32 k-points, bands at 2 k-points, spin-polarised): 49 s on 16 vCPUs (AMD EPYC)."]}}